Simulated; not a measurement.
{"formula": "LaMnCuP2", "space_group": "I-4m2", "property": "orbital make-up of the electronic states", "method": {"name": "r²SCAN, with Löwdin's projections of the states", "program": "our DFT code", "known_error": "In our tests on 61 crystals, our DFT code and VASP agreed within 0.05 eV on a centre and 1 point on a share nine times in ten, but another choice of orbitals often changes a share by 10 to 60% of itself, and typically moves a centre by 0.1 eV, or by 0.3 for an early metal's d and 0.7 for a metal's p."}, "notes": ["Our DFT code projects the states on free atoms' orbitals, made orthogonal by Löwdin's method, and our own script averages over energy, so counts and shares are approximate.", "A shell's centre is the mean energy of the middle 80% of its filled states, over all its element's atoms, and its marks are the means around their 10% and 90% points. Its count includes its share of the bonds, so a formally empty shell has one too.", "Energies are from the Fermi level, and states are counted down to −12 eV, or −17 for La 5d and P 3p. A shell may have gaps between its marks, so its centre is a mean and needn't be a level. Weight in a distant band can pull a mark far out, and the centre too.", "Densities of states are of both spins, and are converged to about 5%, except beside narrow peaks and in dips. Those at the Fermi level are averaged over about 0.1 eV, so beside a steep edge they take in its tail.", "The rest of the states lies in shells that aren't named, such as most elements' outer s, or in no orbital, as between the atoms. Most metals' empty p shells aren't projected on, so their neighbours' counts and shares take in part of that weight.", "The d shell of La is wide enough to take in part of the neighbours' states, so its weight in the filled states and at the Fermi level can be too high.", "The f shell of La is empty in the free atom, so its count is mixed in from other states, and its weight in the filled states and at the Fermi level depends much on the projection.", "The remaining notes are on the crystal's structure and ground state.", "r²SCAN can give a metal moments that are too large, or that the real one lacks, and can choose the wrong order."], "values": {"filled_shells": {"La 5d": {"electrons_per_atom": 2.0, "centre_eV": null, "lower_mark_eV": null, "upper_mark_eV": -0.6}, "La 4f": {"electrons_per_atom": 0.2, "centre_eV": -1.86, "lower_mark_eV": -5.4, "upper_mark_eV": -0.3}, "Mn 3d": {"electrons_per_atom": 5.7, "centre_eV": -2.87, "lower_mark_eV": -4.9, "upper_mark_eV": -0.9}, "Cu 3d": {"electrons_per_atom": 9.7, "centre_eV": -3.42, "lower_mark_eV": -4.7, "upper_mark_eV": -1.8}, "P 3p": {"electrons_per_atom": 4.0, "centre_eV": -3.54, "lower_mark_eV": -5.6, "upper_mark_eV": -0.9}}, "states_at_the_fermi_level_per_eV_per_atom": 0.21, "mean_states_per_eV_per_atom_in_ranges_from_the_fermi_level": {"−1.5 to 0 eV": 0.63, "−0.3 to 0 eV": 0.32, "0 to 0.3 eV": 0.23, "0 to 1.5 eV": 0.45}, "shares_at_the_fermi_level_percent": {"La 5d": 29, "P 3p": 28, "Mn 3d": 25, "Cu 3d": 8, "La 4f": 4, "the rest": 7}, "states_at_the_fermi_level_per_eV_per_atom_of_its_element": {"La 5d": 0.3, "La 4f": 0.041, "Mn 3d": 0.26, "Cu 3d": 0.078, "P 3p": 0.14}}, "structure": {"cell": {"a": 3.873, "c": 11.967}, "sites": [["La", "2a", 0, 0, 0], ["Mn", "2c", 0, 0.5, 0.25], ["Cu", "2d", 0, 0.5, 0.75], ["P", "4e", 0, 0, 0.3657]], "relaxed_in": "r²SCAN", "starting_structure": "a calculated one from the Alexandria database"}, "ground_state": {"method": "r²SCAN", "program": "our DFT code", "energy_above_hull_meV_per_atom": 0, "magnetic_order": "antiferromagnetic"}, "notes_on_the_results": {"notes": ["Part of La 5d lies far down, among the s bands, which pull its lower mark down to −9.3 eV, and can pull its centre too, which comes out at −3.26 eV, so neither is given as a value.", "Within 1.5 eV of the Fermi level the density of states, per eV and atom and averaged over about 0.1 eV, is highest (1.13) at −1.30 eV. It stays above half of that from −1.53 to −0.63 eV, which reaches beyond those 1.5 eV. Within 1.5 eV of the Fermi level it is lowest (0.20) at +0.05 eV."]}, "run_times": {"this_property": ["Our DFT code, r²SCAN single point with density of states (10 atoms, 7×7×7 k-mesh, 2,028-point k-mesh for the density of states, spin-polarised): 58 s on 16 vCPUs (AMD EPYC)."]}}